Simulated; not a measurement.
{"material": "an amorphous solid of 20.0% As, 80.0% Se by atoms", "nominal_atomic_percent": {"As": 20.0, "Se": 80.0}, "how_its_cells_were_made": "A learned potential (a NEP) cooled 6 melts of about 100 atoms (starting temperature 1200 K) at 0.7 K/ps, under 0.3 GPa, and another, PET-MAD, annealed them. VASP, in r²SCAN+rVV10 without spin, then relaxed each glass's atoms and volume at 0 K. The melts were cooled under a load, which was chosen to bring six trial glasses near their measured densities. So fast a quench leaves more disorder than a real glass has, and the composition may really crystallise or unmix.", "cell": "Number 6 of 6. One cell's values scatter about the glass's.", "atoms_in_the_cell": {"As": 20, "Se": 80}, "structure": {"method": "A learned potential's quench, last relaxed in r²SCAN+rVV10 by our DFT code.", "cubic_cell_side_angstrom": 14.471, "positions_angstrom": {"As": [[3.84, 10.97, 9.55], [0.31, 10.57, 8.5], [10.82, 0.45, 11.61], [0.33, 7.24, 7.67], [1.79, 13.79, 8.77], [11.99, 2.22, 7.87], [0.69, 1.08, 5.65], [5.82, 6.09, 9.65], [3.53, 10.72, 1.22], [3.14, 9.0, 12.83], [3.21, 7.25, 4.88], [11.95, 14.24, 5.14], [6.18, 1.06, 13.08], [5.76, 3.72, 7.2], [14.28, 1.8, 10.72], [4.68, 5.4, 1.99], [1.41, 12.03, 4.07], [13.78, 4.41, 1.49], [2.43, 4.08, 4.31], [2.73, 3.89, 12.16]], "Se": [[12.48, 2.1, 12.27], [5.03, 1.74, 1.72], [13.22, 12.4, 12.79], [8.81, 12.05, 10.59], [5.14, 11.79, 4.44], [12.67, 7.2, 8.73], [2.89, 0.51, 4.83], [0.23, 3.32, 4.89], [6.94, 10.29, 4.41], [8.48, 9.95, 7.58], [1.42, 7.38, 12.43], [5.35, 6.92, 3.72], [2.37, 3.61, 0.1], [6.88, 8.96, 11.1], [6.21, 6.25, 0.24], [7.5, 1.98, 7.53], [1.86, 1.51, 7.74], [8.71, 6.34, 12.13], [3.24, 1.61, 11.44], [1.3, 0.56, 12.19], [10.27, 8.23, 0.07], [10.22, 11.38, 6.93], [2.47, 13.8, 2.83], [13.75, 12.14, 2.86], [14.41, 12.83, 7.58], [13.11, 5.7, 14.0], [3.58, 12.47, 7.65], [3.59, 7.12, 9.19], [0.36, 2.48, 0.52], [6.04, 13.97, 4.54], [10.65, 11.28, 2.31], [5.79, 11.84, 12.98], [7.73, 10.81, 12.49], [1.95, 9.98, 2.89], [7.09, 0.88, 10.82], [8.81, 13.1, 6.09], [10.52, 6.28, 1.35], [3.85, 9.11, 7.98], [10.81, 0.18, 8.31], [2.09, 10.99, 13.74], [1.58, 11.03, 10.48], [8.56, 6.23, 2.8], [8.53, 11.58, 1.37], [9.85, 13.7, 4.08], [12.61, 10.26, 9.61], [13.4, 5.4, 7.28], [9.66, 2.13, 13.93], [14.4, 7.62, 14.31], [13.12, 7.67, 4.18], [11.05, 13.17, 13.32], [7.66, 4.41, 0.07], [10.98, 8.55, 4.6], [11.64, 2.13, 5.48], [11.79, 9.84, 0.76], [5.88, 3.59, 3.0], [12.2, 13.76, 10.01], [7.25, 9.77, 2.15], [3.9, 8.43, 0.59], [9.35, 5.27, 4.74], [9.3, 3.47, 10.09], [1.67, 6.19, 3.33], [11.29, 1.34, 1.07], [13.27, 14.42, 3.11], [10.24, 3.94, 8.02], [11.71, 3.33, 2.24], [6.87, 5.9, 7.51], [3.03, 5.3, 6.33], [7.33, 11.68, 8.88], [8.83, 7.99, 10.36], [10.44, 4.88, 11.63], [5.71, 0.47, 7.48], [9.96, 7.15, 6.13], [6.65, 0.17, 2.31], [0.64, 4.09, 11.12], [5.51, 14.01, 9.78], [0.0, 8.77, 5.74], [12.96, 10.23, 11.92], [6.87, 3.34, 12.59], [4.84, 3.88, 9.44], [8.2, 0.26, 14.18]]}}, "density": {"method": "The volume that VASP's r²SCAN+rVV10 gave after the learned potential's quench.", "known_error": "It was about 4% under the measured density in 32 chalcogenide glasses and films.", "g_per_cm3": 4.28}, "thermal_conductivity": {"method": "Calculated by the harmonic theory of Allen and Feldman, in r²SCAN+rVV10 without spin, by our plane-wave PAW DFT code. That relaxed the cell's atoms again at its volume, to 0.003 eV/Å, and found its force constants by perturbation theory, at 300 eV and Γ. They were interpolated to 4×4×4 wavevectors, with the long-ranged forces of the Born charges. A mode's diffusivity sums its couplings to the others by the heat flux, and we gave that sum's delta function a Gaussian's standard deviation of 0.36 meV, which is four spacings of the lower half of the modes. The modes have Bose–Einstein statistics, and the structure is frozen at every temperature. Anharmonicity, the long free paths of sound waves, any electrons' heat and a film's interfaces are left out.", "known_error": "It usually reads low, and it failed its check on changes. For about 35 chalcogenide glasses and films at room temperature, it gave a median of about 0.75 of the measured value, and 0.6 to 1.15 for eight in ten. Most bulk selenides read about 0.7, as did Ge₂Sb₂Te₅, the best-measured film, while one laboratory's films and two Te-rich glasses mostly read high. It followed the changes among bulk Ge–Ga–Se glasses, but among like tellurides it did worse than assuming none. Other temperatures are unchecked, and many such glasses soften or crystallise below 600 K.", "at_300_k_w_per_m_k": 0.135, "along_x_y_and_z_at_300_k_w_per_m_k": [0.123, 0.15, 0.132], "by_temperature_w_per_m_k": {"100 K": 0.123, "150 K": 0.13, "200 K": 0.133, "250 K": 0.134, "300 K": 0.135, "400 K": 0.136, "500 K": 0.136, "600 K": 0.136}}, "dielectric_response": {"method": "Perturbation theory in r²SCAN+rVV10 by our DFT code, on one shifted k-point, with the ions' part from the harmonic modes at Γ. One soft mode can dominate that part in a cell.", "known_error": "These weren't checked against measurements, and defect levels in a quenched cell's gap can inflate them. In 99 chalcogenide cells the electronic constant was a median 6% above that of a method in VASP, and the static one 9%. In this cell, the program warned that the k-points may be too few for this response.", "electronic_dielectric_constant": 7.98, "static_dielectric_constant": 10.6, "mean_born_charges_e": {"As": 1.66, "Se": -0.41}}, "run_times": ["r²SCAN+rVV10 relaxation, perturbation theory with a field and Allen–Feldman sums in our DFT code (100 atoms): 1,161 s on 16 vCPUs (AMD EPYC)."]}